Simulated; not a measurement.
{"formula": "Sr3Sc2O5Se", "space_group": "P4/mmm", "property": "dielectric response", "method": {"name": "r²SCAN perturbation theory, at 0 K", "program": "dft"}, "notes": ["The indices and the reflectance, at normal incidence, hold well below the gap and above the vibrations, and the polarisability is by Clausius and Mossotti's relation. A single permittivity is a mean over directions, and the single index and the reflectance follow from the mean electronic permittivity. The principal indices are listed lowest first, and the birefringence is their spread.", "Tensors have x along a and y in the plane of a and b, and a Born tensor is that of the atom at its site's listed position, with a row for each direction of the field. An element's sites are numbered in the structure's order.", "The listed frequencies are harmonic, at Γ and transverse, with each degenerate set given once. Stability away from Γ wasn't calculated.", "The remaining notes are on the crystal's structure and ground state.", "The gap in r²SCAN is typically 20 to 30% too narrow, by our tests."], "caution": "Some of these results are doubtful; see the notes after them.", "structure": {"cell": {"a": 4.089, "c": 10.923}, "sites": [["Sr", "1a", 0, 0, 0], ["Sr", "2g", 0, 0, 0.3407], ["Sc", "2h", 0.5, 0.5, 0.1806], ["O", "1c", 0.5, 0.5, 0], ["O", "4i", 0, 0.5, 0.2038], ["Se", "1d", 0.5, 0.5, 0.5]], "relaxed_in": "r²SCAN", "starting_structure": "a calculated one, made by putting other elements into a structure from the Materials Project or the Crystallography Open Database and relaxing it with the learned potential PET-OMat"}, "values": {"static_permittivity": null, "electronic_permittivity": 4.36, "ionic_permittivity": null, "refractive_index": 2.09, "principal_refractive_indices": [2.084, 2.089, 2.089], "birefringence": 0.005, "reflectance_below_the_gap": 0.124, "electronic_polarisability_Å3_per_formula_unit": 23.0, "static_permittivity_tensor": null, "electronic_permittivity_tensor": [[4.36, 0, 0], [0, 4.36, 0], [0, 0, 4.34]], "born_charges_e": [{"site": "Sr1", "mean": 2.61, "tensor": [[2.52, 0, 0], [0, 2.52, 0], [0, 0, 2.77]]}, {"site": "Sr2", "mean": 2.42, "tensor": [[2.48, 0, 0], [0, 2.48, 0], [0, 0, 2.29]]}, {"site": "Sc", "mean": 4.02, "tensor": [[4.11, 0, 0], [0, 4.11, 0], [0, 0, 3.83]]}, {"site": "O1", "mean": -2.56, "tensor": [[-1.7, 0, 0], [0, -1.7, 0], [0, 0, -4.3]]}, {"site": "O2", "mean": -2.67, "tensor": [[-3.73, 0, 0], [0, -2.16, 0], [0, 0, -2.13]]}, {"site": "Se", "mean": -2.23, "tensor": [[-2.24, 0, 0], [0, -2.24, 0], [0, 0, -2.22]]}], "infrared_active_frequencies_cm-1": [28, 54, 95, 145, 159, 179, 232, 316, 339, 528, 744], "permittivity_that_each_adds": null, "other_optical_frequencies_cm-1": [67, 152, 198, 206, 220, 283, 310, 486, 527], "highest_polar_longitudinal_frequency_cm-1": 811}, "ground_state": {"method": "r²SCAN", "program": "dft", "energy_above_hull_meV_per_atom": 27, "magnetic_order": "none"}, "notes_on_the_results": {"notes": ["The static permittivity is too unsure to count as a result. It rests on a polar vibration so soft, at 28 cm⁻¹, that a small error in the forces would change it by more than a fifth. As calculated, the static permittivity would be 89.0 in the plane of a and b and 50.7 along c, with a mean of 76.3. The polar vibrations' mean frequency, weighted by what each adds and taken over inverse squares, is only roughly 33 cm⁻¹.", "The lowest optical vibration's kinetic energy is 85% Sr and 11% O, and the highest one's 91% O.", "The structure's symmetry forbids piezoelectricity."], "on_the_method": {"known_error": "In our tests against measurements, in r²SCAN, electronic permittivities under 5, in transition metals' compounds, were typically 10% off (4 crystals)."}}, "run_times": {"this_property": ["r²SCAN DFPT Γ-point phonons, permittivity and Born charges with their ground state (11 atoms, 64 k-points, further k-points of its own for the field's response): 17 s on 16 vCPUs (AMD EPYC)."]}}